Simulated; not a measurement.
{"formula": "Li4Co3Mn(PO4)4", "space_group": "Pm", "property": "orbital make-up of the electronic states", "method": {"name": "r²SCAN+U (U = 2.3 eV on Co and 1.7 eV on Mn), with Löwdin's projections of the states", "program": "our DFT code", "known_error": "In our tests on eleven compounds of Cr to Ni, VASP's U, which acts on other orbitals than our DFT code's, gave the d states 1 to 9 points more of the valence edge, in one made the lowest empty state another band's, and moved the d states' centre up by up to 0.4 eV and the anion's p down by up to 0.6 in the five where those were compared, while another choice of orbitals often changes a share by 10 to 60% of itself."}, "notes": ["Our DFT code projects the states on free atoms' orbitals, made orthogonal by Löwdin's method, and our own script averages over energy, so counts and shares are approximate.", "A shell's centre is the mean energy of the middle 80% of its filled states, over all its element's atoms, and its marks are the means around their 10% and 90% points. Its count includes its share of the bonds, so a formally empty shell has one too.", "What a shell has below the lowest energy that is counted, as in the 2s bands of N, O and F, is left out, so its count can be short.", "Energies are from the valence-band top, and states are counted down to −12 eV. A shell may have gaps between its marks, so its centre is a mean and needn't be a level. Weight in a distant band can pull a mark far out, and the centre too.", "The U lowers the filled states of the shell that it acts on and raises the empty ones, so these figures depend on its size.", "The shares of the highest filled and the lowest empty state are means over any states that are degenerate with them. Those within 0.3 eV can differ, since a flatter band nearby can outweigh that state.", "The rest of the states lies in shells that aren't named, such as most elements' outer s, or in no orbital, as between the atoms. Most metals' empty p shells aren't projected on, so their neighbours' counts and shares take in part of that weight.", "The remaining notes are on the crystal's structure and ground state.", "In our tests on oxides, the gap in r²SCAN with a U missed measured ones by 0.5 eV on average, and was about as often too wide as too narrow.", "r²SCAN+U can choose the wrong magnetic order, or give one to a crystal that really has none."], "caution": "The crystal's structure or ground state is in some doubt; see the notes after the results.", "values": {"filled_shells": {"Co 3d": {"electrons_per_atom": 7.2, "centre_eV": -3.06, "lower_mark_eV": -5.8, "upper_mark_eV": -0.9}, "Mn 3d": {"electrons_per_atom": 5.2, "centre_eV": -2.15, "lower_mark_eV": -5.0, "upper_mark_eV": -0.3}, "P 3p": {"electrons_per_atom": 1.1, "centre_eV": -6.57, "lower_mark_eV": -7.4, "upper_mark_eV": -4.0}, "O 2p": {"electrons_per_atom": 5.1, "centre_eV": -4.34, "lower_mark_eV": -7.5, "upper_mark_eV": -1.9}}, "shares_within_0.3_eV_of_the_valence_band_top_percent": {"Mn 3d": 50, "O 2p": 39, "Co 3d": 7, "P 3p": 1, "the rest": 3}, "shares_within_0.3_eV_of_the_conduction_band_bottom_percent": {"Co 3d": 94, "O 2p": 4, "the rest": 2}, "shares_of_the_highest_filled_state_percent": {"Mn 3d": 39, "O 2p": 39, "Co 3d": 19, "P 3p": 1, "the rest": 2}, "shares_of_the_lowest_empty_state_percent": {"Co 3d": 95, "O 2p": 2, "the rest": 2}, "other_spins_edge_below_the_valence_band_top_eV": 0.49, "other_spins_edge_above_the_conduction_band_bottom_eV": 0.06, "top_and_bottom_have_opposite_spins": false}, "structure": {"cell": {"a": 4.711, "b": 5.968, "c": 10.25, "beta": 89.92}, "sites": [["Li", "2c", 0, 0.2502, 0], ["Li", "2c", 0.4962, 0.2499, 0.493], ["Co", "1a", 0.0186, 0, 0.7147], ["Co", "1a", 0.477, 0, 0.2169], ["Co", "1b", 0.9749, 0.5, 0.2789], ["Mn", "1b", 0.5208, 0.5, 0.7772], ["P", "1a", 0.589, 0, 0.9043], ["P", "1a", 0.9131, 0, 0.402], ["P", "1b", 0.0809, 0.5, 0.587], ["P", "1b", 0.4134, 0.5, 0.0955], ["O", "1a", 0.2361, 0, 0.3986], ["O", "1a", 0.2662, 0, 0.898], ["O", "1a", 0.7062, 0, 0.0448], ["O", "1a", 0.7896, 0, 0.5416], ["O", "1b", 0.2088, 0.5, 0.4483], ["O", "1b", 0.2897, 0.5, 0.9564], ["O", "1b", 0.7365, 0.5, 0.098], ["O", "1b", 0.758, 0.5, 0.5879], ["O", "2c", 0.2132, 0.2943, 0.6584], ["O", "2c", 0.2768, 0.2948, 0.166], ["O", "2c", 0.7294, 0.2034, 0.8344], ["O", "2c", 0.776, 0.2046, 0.3311]], "relaxed_in": "r²SCAN+U (U = 2.3 eV on Co and 1.7 eV on Mn)", "starting_structure": "a calculated one from the Materials Project"}, "ground_state": {"method": "r²SCAN+U", "program": "our DFT code", "energy_above_hull_meV_per_atom": 2, "magnetic_order": "ferrimagnetic"}, "notes_on_the_results": {"notes": ["The remaining notes are on the crystal's structure and ground state.", "The electrons with a U may settle in several states, and this is the lowest that a search found in this cell."]}, "run_times": {"this_property": ["Our DFT code, r²SCAN+U single point with density of states (28 atoms, 90 k-points, 720-point k-mesh for the density of states, spin-polarised): 7.1 min on 16 vCPUs (Intel Xeon)."]}}